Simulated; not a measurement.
{"formula": "V3MoO6", "space_group": "R3", "property": "relaxed structure and formation energy", "method": {"name": "r²SCAN+U (U = 1 eV on V and 2.7 eV on Mo)", "program": "our DFT code", "known_error": "On oxides and halides with a U in our tests, it missed measured formation enthalpies by 0.03 eV per atom and volumes by 1% on average. Its competing phases and elements may have used any of our builds. Put on one zero, their energies agreed within 0.13 meV per atom in nine of ten, but about one magnetic run in fifty ended in another state."}, "notes": ["A learned potential took the relaxation's first steps, and DFT finished it. No distortion of lower symmetry was looked for, except any that an order of spins or orbitals brings, so the crystal may be unstable against one.", "The hull is built from a list of measured and predicted phases of these elements, in the same method. Most of those were relaxed by a learned potential and then loosely by DFT, which in a few left the potential's cell as it was.", "The energies of the metals with a U, and of O₂, F₂ and Cl₂, each have a shift that is fitted to measured formation enthalpies.", "A label such as V1 counts that element's sites, in the structure's order.", "The formation energy is relative to V's fitted energy, Mo's fitted energy and O₂'s fitted energy.", "Our list of phases has no other structure of this formula, so none was compared.", "In r²SCAN+U, our DFT code puts Mo₂O₃, of which our lists have no measured sample, 0.2 eV per Mo below a mixture of Mo and MoO₂, with the metal at its fitted energy. VASP, whose U acts on other orbitals, puts it 0.1 eV above. So the energy of a reaction in which trivalent Mo changes its valence is unsure by a few tenths of an eV per Mo, which can bear on the energy above the hull. The U also works against Mo–Mo bonds, and removes the pairs of MoO₂'s measured structure.", "Its gap is called direct or indirect in the zone of the magnetic cell, which is twice as large as the crystal's primitive cell and folds its bands.", "The gap in r²SCAN+U may be too narrow, but a U on Mo or W can also open a gap in a crystal that is really a metal.", "r²SCAN+U can choose the wrong magnetic order, or give one to a crystal that really has none."], "caution": "Some of these results are doubtful; see the notes after them.", "values": {"formation_energy_eV_per_atom": -2.355, "energy_above_hull_meV_per_atom": 14, "band_gap_eV": 0.82, "gap_is_direct": false, "least_direct_gap_eV": 0.84, "density_g_per_cm3": 5.4, "volume_Å3_per_atom": 10.6, "magnetic_order": "antiferromagnetic", "kind_of_order_is_decided_in_this_method": true, "net_moment_μB_per_formula_unit": 0.0, "dimensions_of_bonding": 3, "is_polar": true, "nearest_neighbours_Å": {"V–O": 1.98, "Mo–O": 2.1}, "neighbours": {"V1": "6 O (3 at 1.99 and 3 at 2.09 Å) [VO₆ octahedron, angles 79 to 98°]", "V2": "6 O (3 at 1.99 and 3 at 2.06 Å) [VO₆ octahedron, angles 80 to 100°]", "V3": "6 O (3 at 1.98 and 3 at 2.11 Å) [VO₆ octahedron, angles 83 to 100°]", "Mo": "6 O (3 at 2.10 and 3 at 2.14 Å) [MoO₆ octahedron, angles 81 to 99°]", "O1": "3 V (2 at 1.99 and 1 at 2.11 Å) and 1 Mo at 2.14 Å", "O2": "3 V (1 at 1.98, 1 at 2.06 and 1 at 2.09 Å) and 1 Mo at 2.10 Å"}, "shortest_distances_of_other_pairs_Å": {"V–Mo": 2.78, "V–V": 2.81}, "lowest_mixture_of_other_formulas": [{"formula": "V2O3", "space_group": "C2/c", "share_of_atoms": 0.75, "formation_energy_eV_per_atom": -2.517, "structure_is_from": "the Materials Project"}, {"formula": "Mo2O3", "space_group": "R-3c", "share_of_atoms": 0.25, "formation_energy_eV_per_atom": -1.926, "structure_is_by_analogy": true}], "energy_above_that_mixture_meV_per_atom": 14}, "structure": {"cell": {"a": 5.098, "c": 14.124}, "sites": [["V", "3a", 0, 0, 0], ["V", "3a", 0, 0, 0.1992], ["V", "3a", 0, 0, 0.5005], ["Mo", "3a", 0, 0, 0.6973], ["O", "9b", 0.0048, 0.687, 0.5975], ["O", "9b", 0.0143, 0.3066, 0.1011]], "relaxed_in": "r²SCAN+U (U = 1 eV on V and 2.7 eV on Mo)", "before_relaxation": {"source": "a calculated one from the Materials Project", "space_group": "R3", "cell": {"a": 5.233, "c": 14.282}, "sites": [["V", "3a", 0, 0, 0], ["V", "3a", 0, 0, 0.2011], ["V", "3a", 0, 0, 0.5014], ["Mo", "3a", 0, 0, 0.7015], ["O", "9b", 0.0051, 0.6917, 0.5985], ["O", "9b", 0.0152, 0.3036, 0.1025]]}}, "notes_on_the_results": {"notes": ["Through its 6 O, V1 shares a face with 1 V, edges with 3 Mo, and corners with 9 V (V–O–V 123 to 136°). Through its 6 O, V2 shares a face with 1 V, edges with 3 V, and corners with 3 V (V–O–V 123°) and 6 Mo. Through its 6 O, V3 shares a face with 1 Mo, edges with 3 V, and corners with 6 V (V–O–V 133 to 136°) and 3 Mo. Through its 6 O, Mo shares a face with 1 V, edges with 3 V, and corners with 9 V.", "Occupations of the d shells' natural orbitals, out of 1 for each spin, with U = 2.7 eV on Mo and 1 eV on V: V1, majority 0.97 × 2, 0.25 × 2, 0.17 and minority 0.21 × 2, 0.11, 0.08 × 2; V2, majority 0.97 × 2, 0.25 × 2, 0.15 and minority 0.21 × 2, 0.11, 0.08 × 2; V3, majority 0.97 × 2, 0.24 × 2, 0.16 and minority 0.22 × 2, 0.13, 0.08 × 2; Mo, majority 0.96 × 2, 0.92, 0.30 × 2 and minority 0.27 × 2, 0.15, 0.11 × 2.", "The electrons with a U may settle in several states, and this is the lowest that a search found in this cell."]}, "run_times": {"relaxation_and_ground_state": ["Our DFT code, r²SCAN+U single point, 16 runs: from 9 s (10 atoms, 98 k-points, spin-polarised) to 81 s (20 atoms, 256 k-points, spin-polarised) on 4 vCPUs, summing to 5.7 min.", "Our DFT code, r²SCAN+U single point, 27 runs (spin-polarised): from 8 s (20 atoms, 108 k-points, light settings) to 61 s (20 atoms, 256 k-points) on 16 vCPUs (AMD EPYC), summing to 9.1 min.", "Our DFT code, r²SCAN+U search for the lowest filling of the orbitals, 2 runs (spin-polarised, light settings): 5 s (20 atoms, 16 k-points) and 29 s (10 atoms, 25 k-points) on 4 vCPUs.", "Our DFT code, r²SCAN+U relaxation, 3 runs (spin-polarised): from 35 s (10 atoms, 196 k-points, 6 steps) to 61 s (20 atoms, 108 k-points, 7 steps) on 4 vCPUs (Intel Xeon 6975P-C), summing to 2.3 min.", "Our DFT code, r²SCAN+U relaxation, 4 runs (20 atoms, spin-polarised): from 40 s (48 k-points, 9 steps) to 77 s (108 k-points, 9 steps) on 16 vCPUs (AMD EPYC), summing to 4.3 min.", "Our DFT code, r²SCAN+U single point with band energies, 2 runs (20 atoms, 256 k-points, spin-polarised): 25 s (bands at 38 k-points) and 37 s (bands at 119 k-points) on 16 vCPUs.", "Our DFT code, r²SCAN+U single point with band energies (20 atoms, 256 k-points, bands at 29 k-points, spin-polarised): 40 s on 4 vCPUs (AMD EPYC 9R45).", "Together these used 4.5 vCPU-hours."]}}